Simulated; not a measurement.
{"kind": "the pinning of a ferroelectric domain wall by a point defect", "material": "ZrO₂", "phase": "the polar orthorhombic phase (Pca2₁), with its long axis a, its polar and spacer layers of oxygen stacked along b, and its polar axis c. Its non-polar parent is taken as the cubic fluorite", "condition": "on its own relaxed lattice", "wall": "180° wall on (010), with the tetragonal pattern kept and the polar layers in register", "domains": "B is A under the operation (−a,b,−c) about a cation's site of the cubic fluorite. The tetragonal pattern is the oxygen columns' alternating shift along a.", "route": "As the wall moves, each oxygen stays within its own tetrahedron of cations.", "defect": "Y in place of Zr paired with a vacancy of O, with a charge of +1", "site": "at (0, 0, 0) and (0.25, −0.25, −0.25) of the non-polar parent's cell. The oxygen's site has 3 cation neighbours in A and 3 in B", "method": "Plane-wave PAW DFT at 0 K, with no applied field and no zero-point energy, in our DFT code, whose builds are named with the runs below. The main method is r²SCAN+rVV10, on whose forces the structures were relaxed. The periodic cell has 264 sites and two walls, and is 56 Å long. Its vectors are held at the clean cell's, midway through a step. The defect repeats every 7.3 Å along the wall, one to 54 Å², and every energy is for that area. A uniform background balances its charge, with no correction. Its images make a charged sheet, whose field can attract a wall that is more polarisable than a domain. One wall was put at 4 places, 5.1 Å apart. At each, the defect began on its own site, wherever the switching had carried that, and its diffusion wasn't searched. Deep in a domain the defect lies 15.9 Å or more from either wall. Each time DFT relaxed it, the learned potential PET-MAD then relaxed 11 shaken copies, and DFT tried the lowest other forms that it found, and those from the wall's other places, if any. PET-MAD also relaxed up to 21 starts each time with one nearby oxygen moved by about 1 Å. DFT tried up to three low forms from those, and any like forms from the other places, short of a hop, which lowered none of the structures. Switching carries one part of the defect along, and a wall that leaves it behind wasn't calculated. A wall's stated distance leaves out any slide or lean of under a fifth of a step. At its lowest place, the host's moves and any empty site count from a clean cell whose wall lies only about there, which can shift them by 0.1 Å or more. A climbing elastic band joins each place to the next. It began on the clean wall's path, and on another too where PET-MAD found a lower one from other orders of the moving rows. The values in r²SCAN, PBEsol, LDA and HSE06 are single points on the main method's structures, stretched to each one's own lattice, which tend to agree better than separate relaxations would. At this wall the LDA can favour the form halfway through a step, where it usually has no point. So its barriers, which count from a band's ends, can lie far under its highest climbs, as they did by 21 to 69% in three alloys that are rich in Zr. Our DFT code's energies are on a shifted 2×2×1 k-mesh, at a cutoff of 540 eV (510 in HSE06). Its search for lower electronic states was on for each of those points, which were closed shells, without spin.", "numerical_checks": "For 55 cases in AlN, GaN and ZnO, a cell of 1.5 or 2 times the area, with longer columns, changed 54 bindings by 0.012 eV on average (7% of their mean size, and 0.15 eV at most, though some under 0.04 eV rose by half or more), and one by 0.22 eV, or 46% (GaN's N vacancy with a charge of +3, which took another form in the wider cell). But the barrier through the defect, less the clean wall's, fell in 46 of the 47 that have one, on average by about 100% of its mean size, and in nine enough to change its sign. For three defects in PbTiO₃, at 2.25 times the area, those two changes were 27% and 87%. For six at HfO₂'s Pbca wall, at twice the area, they were 7% and 104%, and for a charged vacancy the second changed sign. At another of HfO₂'s (010) walls three bindings fell by 8 to 38%, most for a charged vacancy that had held the wall partway through a step. So barriers, and such bindings, hold only for the cell that is named. Other walls of fluorites, and the niobates, hadn't been compared so. In 16 cases VASP's bindings on the same structures differed by 4% on average. Three times as many shaken copies changed none of 15 defects in AlN, HfO₂ and PbTiO₃ by over 1 meV, but shakes can miss a lower form altogether. Only fluorites can have had such starts, and the method says if they did. ", "lab_check": "No measured wall energy, barrier or binding energy was found for HfO₂ or ZrO₂, so these values are unchecked. Of the first twelve 180° walls calculated in Hf₀.₅Zr₀.₅O₂, the main method's lowest is the one that is locally Pbca, which is the one that has been imaged (PMC8814215). That is a weak test, since earlier calculations agree. A preprint's line scans find more La at two of HfO₂'s walls than in the domains (arXiv:2603.15041), and our mark, set beforehand, was that La paired with a vacancy binds by over 0.05 eV at more than half of the walls. It does so at four of the six that were calculated, one of them by only 0.07 eV, and the other two give no binding, since the vacancy hops. That too is weak, as it tests only a sign, and our rule for telling a hop was settled after those runs.", "doubts": ["Some of these results are doubtful; see the notes after them."], "frame": "The wall lies in the xy plane, with the domain A above it and B below, and a step moves it upwards, so that B grows. From the non-polar parent, A's cations are shifted against its anions towards +x, and B's towards −x, and at a 90° wall both towards +z as well. A row is a line of atoms along x.", "energy_deep_in_B_less_that_deep_in_A_eV": {"r²SCAN+rVV10": -0.032, "r²SCAN": -0.044, "PBEsol": -0.033, "LDA": -0.011, "HSE06": -0.037}, "clean_wall's_barrier_eV": {"r²SCAN+rVV10": 0.096, "r²SCAN": 0.056, "PBEsol": 0.098, "LDA": 0.174, "HSE06": 0.041}, "as_the_wall_passes": {"states": ["defect deep in A", "wall 2.7 Å below the pair's middle, after a hop", "top of band 1", "wall 3.0 Å above the pair's middle", "top of band 2", "wall 8.3 Å above the pair's middle", "defect deep in B"], "energies_eV": {"r²SCAN+rVV10": [0.0, -1.53, -0.4, -0.409, -0.051, -0.061, -0.032], "r²SCAN": [0.0, -1.442, -0.37, -0.364, -0.042, -0.058, -0.044], "PBEsol": [0.0, -1.424, -0.349, -0.36, -0.021, -0.046, -0.033], "LDA": [0.0, -1.505, -0.363, -0.408, -0.04, -0.052, -0.011], "HSE06": [0.0, -1.425, -0.345, -0.333, -0.025, -0.047, -0.037]}}, "in_r²SCAN+rVV10": {"clean_wall_energy_mJ_per_m2": 309, "single_domain": {"lattice_Å": {"a": 5.271, "b": 5.06, "c": 5.083}, "change_of_polarisation_as_the_wall_passes_by_Berry_phases_µC_per_cm2": 107.4}, "deep_in_A": {"Y in place of Zr": {"distances_to_the_nearest_counter_ions_Å": [2.2, 2.21, 2.23, 2.26, 2.27, 2.29, 2.62, 3.59], "Bader_charge": 2.24}, "a vacancy of O": {"distances_of_the_nearest_counter_ions_from_the_empty_site_Å": [2.15, 2.25, 2.44, 3.27]}, "from_the_first_part_to_the_second_Å": [-1.81, 0.62, -0.98], "furthest_move_of_a_host_atom": "O, by 0.61 Å"}, "deep_in_B": {"Y in place of Zr": {"distances_to_the_nearest_counter_ions_Å": [2.18, 2.22, 2.23, 2.27, 2.29, 2.3, 2.76, 3.5], "Bader_charge": 2.22}, "a vacancy of O": {"distances_of_the_nearest_counter_ions_from_the_empty_site_Å": [2.1, 2.28, 2.38, 3.28]}, "from_the_first_part_to_the_second_Å": [-0.81, 0.84, -1.75], "furthest_move_of_a_host_atom": "O, by 0.48 Å"}, "at_the_lowest_of_the_wall's_places": {"note": "The defect has left its named site here."}}, "from_the_last_filled_level_to_the_first_empty_one_on_the_k-mesh_deep_in_A_deep_in_B_and_at_the_lowest_place_eV": {"about": "The charged sheet bends the bands across this cell, which can narrow these by 1 eV or more, and in a squat cell its images can widen them. So they're neither the crystal's gap nor a lone defect's level.", "r²SCAN+rVV10": [3.65, 3.36, 3.76], "HSE06": [4.68, 4.39, 4.82], "with_the_walls_and_no_defect": {"r²SCAN+rVV10": 4.56, "HSE06": 5.69}}, "structure_in_r²SCAN+rVV10": {"about": "The atoms within 3.9 Å of the first-named part of the defect at the lowest of the wall's places, in Å from it. It has hopped there, and a vacancy's centre is still its old site.", "atoms": ["Y 0.000 0.000 0.000", "O -1.374 -1.258 1.229", "O 1.309 1.201 1.404", "O 1.194 -1.581 1.274", "O -1.321 1.391 1.395", "O 1.683 -1.185 -1.200", "O -1.407 1.373 -1.361", "O 1.258 1.555 -1.323", "O -1.363 -1.602 -1.291", "Zr 2.486 -0.204 2.476", "Zr 2.413 0.086 -2.575", "Zr 2.581 2.493 0.122", "Zr -0.106 -2.531 2.569", "Zr -2.582 -0.183 2.523", "Zr -2.659 2.482 0.148", "Zr -0.034 2.694 2.472", "O 0.708 -0.735 3.523", "Zr 0.015 2.491 -2.697", "Zr 2.423 -2.789 0.148", "Zr -2.691 0.004 -2.541", "Zr -0.123 -2.716 -2.564", "Zr -2.501 -2.778 0.122"]}, "notes_on_the_results": {"doubts": ["In 1 of the 7 states, which are marked below, an atom has entered the vacancy's cage of counter-ions or gone over halfway to its site, or lies over 1.8 Å off the clean wall's path. Their energies include that hop, so no binding, barrier or difference between the domains is given that would rest on them.", "At 1 of its places the flat wall was no minimum, and all or part of it moved with no barrier."]}, "run_times": ["r²SCAN+rVV10 relaxation of the unit cell in our DFT code, with starts or steps proposed by the learned potential PET-MAD, and its Berry phases (12 atoms): 42 s on 8 vCPUs (AMD EPYC).", "r²SCAN+rVV10 relaxations and elastic bands of a clean wall in our DFT code, with starts or steps proposed by the learned potential PET-MAD and a rough term for long-range fields (132 atoms): 6,799 s on 16 vCPUs (Intel Xeon).", "r²SCAN+rVV10 single points in our DFT code, with a search for lower electronic states, 3 runs (132 to 264 atoms): 1,105 to 3,919 s each on 16 vCPUs (Intel Xeon, Intel Xeon 6975P-C).", "r²SCAN+rVV10 relaxations and elastic bands of the clean wall in the defect's cell, in our DFT code, with starts or steps proposed by the learned potential PET-MAD (264 atoms): 3,686 s on 32 vCPUs (Intel Xeon).", "r²SCAN+rVV10 relaxations of the defect with the wall at one place, in our DFT code, with starts or steps proposed by the learned potential PET-MAD, 6 runs (263 atoms): 556 to 3,332 s each on 16 vCPUs (AMD EPYC, Intel Xeon).", "r²SCAN+rVV10 relaxations in our DFT code, where the defect's forms at the wall's places differed, from each other's (263 atoms): 2,175 s on 16 vCPUs (Intel Xeon).", "a search by the learned potential PET-MAD for forms of the defect with one anion moved far, and r²SCAN+rVV10 relaxations in our DFT code of any low ones, 6 runs: 211 to 716 s each on 16 vCPUs (AMD EPYC, Intel Xeon).", "r²SCAN+rVV10 elastic bands of one step of the wall, in our DFT code, with starts or steps proposed by the learned potential PET-MAD, 2 runs (263 atoms): 3,390 to 7,404 s each on 16 vCPUs (Intel Xeon).", "r²SCAN relaxation of the unit cell in our DFT code, with starts or steps proposed by the learned potential PET-MAD, and its Berry phases (12 atoms): 49 s on 8 vCPUs (AMD EPYC).", "r²SCAN single points in our DFT code, with a search for lower electronic states, 2 runs (263 to 264 atoms): 2,445 to 2,536 s each on 16 vCPUs (Intel Xeon).", "PBEsol relaxation of the unit cell in our DFT code, with starts or steps proposed by the learned potential PET-MAD, and its Berry phases (12 atoms): 51 s on 8 vCPUs (AMD EPYC).", "PBEsol single points in our DFT code, with a search for lower electronic states, 2 runs (263 to 264 atoms): 599 to 1,135 s each on 16 vCPUs (Intel Xeon).", "LDA relaxation of the unit cell in our DFT code, with starts or steps proposed by the learned potential PET-MAD, and its Berry phases (12 atoms): 42 s on 8 vCPUs (AMD EPYC).", "LDA single points in our DFT code, with a search for lower electronic states, 2 runs (263 to 264 atoms): 465 to 682 s each on 16 vCPUs (AMD EPYC, Intel Xeon).", "HSE06 relaxation of the unit cell in our DFT code, with starts or steps proposed by the learned potential PET-MAD (12 atoms): 51 s on 8 vCPUs (AMD EPYC).", "HSE06 single points in our DFT code, with a search for lower electronic states, 2 runs (263 to 264 atoms): 5,949 to 11,315 s each on 32 vCPUs (Intel Xeon)."]}